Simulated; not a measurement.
{"material": "amorphous Si₀.₉Sc₀.₁O₁.₉₅ on 4H-SiC", "family": "amorphous insulators on GaN and silicon carbide", "design": {"channel": "4H-SiC", "host": "Si", "guest": "Sc", "share": 0.1, "nitrogen": 0}, "what": "one periodic stack of amorphous Si₀.₉Sc₀.₁O₁.₉₅ and 4H-SiC(0001), with two interfaces", "formula": "Sc4C120H24O84Si153", "method": "Quenched from the melt with the learned potential PET-MAD, and partly relaxed in r²SCAN with the channel's inner planes held. The barriers use this stack's line-up, HSE06 edges for the channel, and dielectric-dependent PBE0 edges for the vibrating glass. The channel is two mirrored halves, whose backs are capped with hydrogen and face each other across a gap.", "check_against_measurements": {"summary": "Barriers for holes were compared with 18 photoemission values from three groups, mostly of simple oxides on GaN. A change of insulator within one group's values was 0.63 eV off, against 1.03 eV for predicting no change, but among the metal oxides alone it was hardly better than predicting no change. Barriers for electrons failed the same check (1.6 eV off, no better than no change), and oxynitrides, the interface's own dipole and the other properties are unchecked.", "properties": {"barrier for holes": {"bar": "missed, with an error in a change of 0.63 eV, where 0.5 was allowed and predicting no change gives 1.03", "least_change_taken_as_resolved": "0.65 eV"}}, "failed": {"barrier for electrons": "an error in a change of 1.63 eV, against a bar of 0.50 and 1.60 for predicting no change"}}, "known_limit": "Against 12 measured cases on GaN and SiC, ten of this method's conduction edges were within about 0.8 eV, as often high as low. MgO's was about 3 eV too low, and that of an oxide of Al and Ti 1.5 eV too high. So a change in the barrier for electrons between insulators was no better than predicting none.", "caveats": ["By our own rule, a cell is partly crystallised if its cations' strongest Bragg peak is over half a perfect crystal's. Glassy ones have 0.15 to 0.4 of it, and some lie between.", "The hybrid's gaps of these glasses can miss those of real films by about 2 eV either way. Silica's is 9.9 eV against a measured 8.9 (Afanas'ev and Stesmans, 2000), and MgO's barriers on GaN are 2.3 eV for holes and 0.1 for electrons, against a measured 1.2 and 2.8 (Supardan and colleagues, 2019)."], "against_photoemission": "This very pair wasn't compared. In the check's SiO₂ on 4H-SiC, the insulator's conduction edge over the channel's valence edge is 0.13 eV above one group's measured value, and the barrier for holes is 0.88 eV above one group's measured value. This design may miss by another amount.", "quench_ps": 13.8, "partly_crystallised": false, "strongest_bragg_peak_of_the_cations": 0.231, "barriers_ev": {"electrons": 2.957, "holes": 3.032}, "r2scan_gap_at_one_k_point_ev": 2.379, "largest_force_left_ev_angstrom": 0.055, "structure_from_learned_potential": {"lattice_angstrom": [[9.228, 5.328, 0.0], [-9.228, 5.328, 0.0], [0.0, 0.0, 46.204]], "sites_fractional": [["Si", 0.0035, 0.5016, 0.5955], ["Si", 0.1699, 0.8382, 0.5936], ["Si", 0.0033, 0.0038, 0.5935], ["Si", 0.1652, 0.3373, 0.5937], ["Si", 0.3394, 0.674, 0.594], ["Si", 0.3348, 0.1702, 0.591], ["Si", 0.499, 0.5004, 0.5909], ["Si", 0.6669, 0.8364, 0.5901], ["Si", 0.5007, 0.0041, 0.591], ["Si", 0.6621, 0.3344, 0.5966], ["Si", 0.8249, 0.6687, 0.596], ["Si", 0.8299, 0.1675, 0.5924], ["C", 0.1687, 0.6697, 0.5811], ["C", 0.3321, 0.002, 0.5778], ["C", 0.1676, 0.1716, 0.5797], ["C", 0.3321, 0.5033, 0.5798], ["C", 0.5008, 0.8376, 0.5784], ["C", 0.5007, 0.3356, 0.5789], ["C", 0.6658, 0.6678, 0.5779], ["C", 0.8361, 0.0032, 0.5793], ["C", 0.6663, 0.1717, 0.5794], ["C", 0.8336, 0.5031, 0.5833], ["C", 0.9979, 0.8323, 0.5816], ["C", 0.9987, 0.3353, 0.5798], ["Si", 0.1668, 0.6671, 0.5393], ["Si", 0.3328, 0.0, 0.5379], ["Si", 0.1666, 0.1677, 0.5386], ["Si", 0.3328, 0.5006, 0.5387], ["Si", 0.4996, 0.8337, 0.538], ["Si", 0.5006, 0.3336, 0.5384], ["Si", 0.667, 0.6665, 0.5379], ["Si", 0.8342, 0.0008, 0.5384], ["Si", 0.6667, 0.1683, 0.5387], ["Si", 0.8333, 0.5006, 0.5403], ["Si", 0.9991, 0.8324, 0.5395], ["Si", 0.9997, 0.3339, 0.5389], ["C", 0.1667, 0.5, 0.5251], ["C", 0.3333, 0.8333, 0.5251], ["C", 0.1667, 1.0, 0.5251], ["C", 0.3333, 0.3333, 0.5251], ["C", 0.5, 0.6667, 0.5251], ["C", 0.5, 0.1667, 0.5251], ["C", 0.6667, 0.5, 0.5251], ["C", 0.8333, 0.8333, 0.5251], ["C", 0.6667, 1.0, 0.5251], ["C", 0.8333, 0.3333, 0.5251], ["C", 0.0, 0.6667, 0.5251], ["C", 0.0, 0.1667, 0.5251], ["Si", 0.1667, 0.5, 0.4841], ["Si", 0.3333, 0.8333, 0.4841], ["Si", 0.1667, 1.0, 0.4841], ["Si", 0.3333, 0.3333, 0.4841], ["Si", 0.5, 0.6667, 0.4841], ["Si", 0.5, 0.1667, 0.4841], ["Si", 0.6667, 0.5, 0.4841], ["Si", 0.8333, 0.8333, 0.4841], ["Si", 0.6667, 1.0, 0.4841], ["Si", 0.8333, 0.3333, 0.4841], ["Si", 0.0, 0.6667, 0.4841], ["Si", 0.0, 0.1667, 0.4841], ["C", 0.1667, 0.6667, 0.4705], ["C", 0.3333, 0.0, 0.4705], ["C", 0.1667, 0.1667, 0.4705], ["C", 0.3333, 0.5, 0.4705], ["C", 0.5, 0.8333, 0.4705], ["C", 0.5, 0.3333, 0.4705], ["C", 0.6667, 0.6667, 0.4705], ["C", 0.8333, 0.0, 0.4705], ["C", 0.6667, 0.1667, 0.4705], ["C", 0.8333, 0.5, 0.4705], ["C", 0.0, 0.8333, 0.4705], ["C", 0.0, 0.3333, 0.4705], ["Si", 0.1667, 0.6667, 0.4296], ["Si", 0.3333, 0.0, 0.4296], ["Si", 0.1667, 0.1667, 0.4296], ["Si", 0.3333, 0.5, 0.4296], ["Si", 0.5, 0.8333, 0.4296], ["Si", 0.5, 0.3333, 0.4296], ["Si", 0.6667, 0.6667, 0.4296], ["Si", 0.8333, 0.0, 0.4296], ["Si", 0.6667, 0.1667, 0.4296], ["Si", 0.8333, 0.5, 0.4296], ["Si", 0.0, 0.8333, 0.4296], ["Si", 0.0, 0.3333, 0.4296], ["C", 1.0, 0.5, 0.4161], ["C", 0.1667, 0.8333, 0.4161], ["C", 0.0, 0.0, 0.4161], ["C", 0.1667, 0.3333, 0.4161], ["C", 0.3333, 0.6667, 0.4161], ["C", 0.3333, 0.1667, 0.4161], ["C", 0.5, 0.5, 0.4161], ["C", 0.6667, 0.8333, 0.4161], ["C", 0.5, 1.0, 0.4161], ["C", 0.6667, 0.3333, 0.4161], ["C", 0.8333, 0.6667, 0.4161], ["C", 0.8333, 0.1667, 0.4161], ["Si", 1.0, 0.5, 0.3751], ["Si", 0.1667, 0.8333, 0.3751], ["Si", 0.0, 0.0, 0.3751], ["Si", 0.1667, 0.3333, 0.3751], ["Si", 0.3333, 0.6667, 0.3751], ["Si", 0.3333, 0.1667, 0.3751], ["Si", 0.5, 0.5, 0.3751], ["Si", 0.6667, 0.8333, 0.3751], ["Si", 0.5, 1.0, 0.3751], ["Si", 0.6667, 0.3333, 0.3751], ["Si", 0.8333, 0.6667, 0.3751], ["Si", 0.8333, 0.1667, 0.3751], ["C", 0.1667, 0.6667, 0.3615], ["C", 0.3333, 0.0, 0.3615], ["C", 0.1667, 0.1667, 0.3615], ["C", 0.3333, 0.5, 0.3615], ["C", 0.5, 0.8333, 0.3615], ["C", 0.5, 0.3333, 0.3615], ["C", 0.6667, 0.6667, 0.3615], ["C", 0.8333, 0.0, 0.3615], ["C", 0.6667, 0.1667, 0.3615], ["C", 0.8333, 0.5, 0.3615], ["C", 0.0, 0.8333, 0.3615], ["C", 0.0, 0.3333, 0.3615], ["H", 0.1667, 0.6667, 0.3383], ["H", 0.3333, 0.0, 0.3383], ["H", 0.1667, 0.1667, 0.3383], ["H", 0.3333, 0.5, 0.3383], ["H", 0.5, 0.8333, 0.3383], ["H", 0.5, 0.3333, 0.3383], ["H", 0.6667, 0.6667, 0.3383], ["H", 0.8333, 0.0, 0.3383], ["H", 0.6667, 0.1667, 0.3383], ["H", 0.8333, 0.5, 0.3383], ["H", 0.0, 0.8333, 0.3383], ["H", 0.0, 0.3333, 0.3383], ["Si", 0.0023, 0.503, 0.0017], ["Si", 0.1639, 0.8303, 0.0018], ["Si", 0.0036, 0.9972, 0.9983], ["Si", 0.1681, 0.3377, 0.0006], ["Si", 0.3331, 0.6676, 0.0034], ["Si", 0.3412, 0.1731, 0.9994], ["Si", 0.502, 0.5041, 0.0007], ["Si", 0.6648, 0.8374, 0.9994], ["Si", 0.4992, 0.9995, 0.9996], ["Si", 0.668, 0.341, 0.9989], ["Si", 0.8301, 0.667, 0.0008], ["Si", 0.8356, 0.1761, 0.9981], ["C", 0.1668, 0.6682, 0.0157], ["C", 0.3335, 0.0021, 0.0126], ["C", 0.1693, 0.1682, 0.0114], ["C", 0.3352, 0.5005, 0.0148], ["C", 0.5005, 0.8363, 0.0143], ["C", 0.5023, 0.3371, 0.014], ["C", 0.6666, 0.6721, 0.014], ["C", 0.837, 0.0051, 0.0107], ["C", 0.666, 0.1703, 0.0118], ["C", 0.8346, 0.5021, 0.0136], ["C", 0.9978, 0.8325, 0.0142], ["C", 0.0005, 0.3347, 0.0142], ["Si", 0.1663, 0.6668, 0.0556], ["Si", 0.3338, 0.0008, 0.0543], ["Si", 0.1671, 0.1668, 0.0538], ["Si", 0.3338, 0.4997, 0.0551], ["Si", 0.5004, 0.8341, 0.0549], ["Si", 0.5004, 0.3338, 0.0546], ["Si", 0.6665, 0.668, 0.0546], ["Si", 0.8344, 0.0012, 0.0535], ["Si", 0.6667, 0.1677, 0.0538], ["Si", 0.8333, 0.5001, 0.0546], ["Si", 0.999, 0.833, 0.0548], ["Si", 0.9996, 0.333, 0.0547], ["C", 0.1667, 0.5, 0.068], ["C", 0.3333, 0.8333, 0.068], ["C", 0.1667, 1.0, 0.068], ["C", 0.3333, 0.3333, 0.068], ["C", 0.5, 0.6667, 0.068], ["C", 0.5, 0.1667, 0.068], ["C", 0.6667, 0.5, 0.068], ["C", 0.8333, 0.8333, 0.068], ["C", 0.6667, 1.0, 0.068], ["C", 0.8333, 0.3333, 0.068], ["C", 0.0, 0.6667, 0.068], ["C", 0.0, 0.1667, 0.068], ["Si", 0.1667, 0.5, 0.109], ["Si", 0.3333, 0.8333, 0.109], ["Si", 0.1667, 1.0, 0.109], ["Si", 0.3333, 0.3333, 0.109], ["Si", 0.5, 0.6667, 0.109], ["Si", 0.5, 0.1667, 0.109], ["Si", 0.6667, 0.5, 0.109], ["Si", 0.8333, 0.8333, 0.109], ["Si", 0.6667, 1.0, 0.109], ["Si", 0.8333, 0.3333, 0.109], ["Si", 0.0, 0.6667, 0.109], ["Si", 0.0, 0.1667, 0.109], ["C", 0.1667, 0.6667, 0.1226], ["C", 0.3333, 0.0, 0.1226], ["C", 0.1667, 0.1667, 0.1226], ["C", 0.3333, 0.5, 0.1226], ["C", 0.5, 0.8333, 0.1226], ["C", 0.5, 0.3333, 0.1226], ["C", 0.6667, 0.6667, 0.1226], ["C", 0.8333, 0.0, 0.1226], ["C", 0.6667, 0.1667, 0.1226], ["C", 0.8333, 0.5, 0.1226], ["C", 0.0, 0.8333, 0.1226], ["C", 0.0, 0.3333, 0.1226], ["Si", 0.1667, 0.6667, 0.1635], ["Si", 0.3333, 0.0, 0.1635], ["Si", 0.1667, 0.1667, 0.1635], ["Si", 0.3333, 0.5, 0.1635], ["Si", 0.5, 0.8333, 0.1635], ["Si", 0.5, 0.3333, 0.1635], ["Si", 0.6667, 0.6667, 0.1635], ["Si", 0.8333, 0.0, 0.1635], ["Si", 0.6667, 0.1667, 0.1635], ["Si", 0.8333, 0.5, 0.1635], ["Si", 0.0, 0.8333, 0.1635], ["Si", 0.0, 0.3333, 0.1635], ["C", 1.0, 0.5, 0.177], ["C", 0.1667, 0.8333, 0.177], ["C", 0.0, 0.0, 0.177], ["C", 0.1667, 0.3333, 0.177], ["C", 0.3333, 0.6667, 0.177], ["C", 0.3333, 0.1667, 0.177], ["C", 0.5, 0.5, 0.177], ["C", 0.6667, 0.8333, 0.177], ["C", 0.5, 1.0, 0.177], ["C", 0.6667, 0.3333, 0.177], ["C", 0.8333, 0.6667, 0.177], ["C", 0.8333, 0.1667, 0.177], ["Si", 1.0, 0.5, 0.218], ["Si", 0.1667, 0.8333, 0.218], ["Si", 0.0, 0.0, 0.218], ["Si", 0.1667, 0.3333, 0.218], ["Si", 0.3333, 0.6667, 0.218], ["Si", 0.3333, 0.1667, 0.218], ["Si", 0.5, 0.5, 0.218], ["Si", 0.6667, 0.8333, 0.218], ["Si", 0.5, 1.0, 0.218], ["Si", 0.6667, 0.3333, 0.218], ["Si", 0.8333, 0.6667, 0.218], ["Si", 0.8333, 0.1667, 0.218], ["C", 0.1667, 0.6667, 0.2316], ["C", 0.3333, 0.0, 0.2316], ["C", 0.1667, 0.1667, 0.2316], ["C", 0.3333, 0.5, 0.2316], ["C", 0.5, 0.8333, 0.2316], ["C", 0.5, 0.3333, 0.2316], ["C", 0.6667, 0.6667, 0.2316], ["C", 0.8333, 0.0, 0.2316], ["C", 0.6667, 0.1667, 0.2316], ["C", 0.8333, 0.5, 0.2316], ["C", 0.0, 0.8333, 0.2316], ["C", 0.0, 0.3333, 0.2316], ["H", 0.1667, 0.6667, 0.2548], ["H", 0.3333, 0.0, 0.2548], ["H", 0.1667, 0.1667, 0.2548], ["H", 0.3333, 0.5, 0.2548], ["H", 0.5, 0.8333, 0.2548], ["H", 0.5, 0.3333, 0.2548], ["H", 0.6667, 0.6667, 0.2548], ["H", 0.8333, 0.0, 0.2548], ["H", 0.6667, 0.1667, 0.2548], ["H", 0.8333, 0.5, 0.2548], ["H", 0.0, 0.8333, 0.2548], ["H", 0.0, 0.3333, 0.2548], ["O", 0.7847, 0.6741, 0.6315], ["O", 0.3725, 0.0591, 0.6728], ["O", 0.4713, 0.4301, 0.8756], ["O", 0.7016, 0.2935, 0.7484], ["O", 0.8351, 0.2038, 0.9631], ["O", 0.9727, 0.1817, 0.9199], ["Si", 0.1099, 0.1328, 0.7147], ["O", 0.2243, 0.0001, 0.9254], ["O", 0.0235, 0.9986, 0.8908], ["O", 0.1715, 0.3655, 0.9654], ["Si", 0.3232, 0.4373, 0.8714], ["O", 0.5066, 0.1021, 0.8394], ["Si", 0.8204, 0.7005, 0.7616], ["O", 0.1867, 0.6657, 0.8369], ["O", 0.9138, 0.1275, 0.8651], ["Si", 0.8256, 0.1376, 0.6613], ["Si", 0.6306, 0.671, 0.6399], ["O", 0.6562, 0.8207, 0.6251], ["Si", 0.318, 0.6792, 0.9035], ["Si", 0.1179, 0.6959, 0.865], ["Si", 0.9562, 0.8254, 0.8883], ["O", 0.1905, 0.0461, 0.7226], ["O", 0.5524, 0.367, 0.8138], ["O", 0.6401, 0.3299, 0.631], ["O", 0.8574, 0.3175, 0.8469], ["O", 0.0282, 0.4977, 0.6308], ["O", 0.1605, 0.3469, 0.6291], ["O", 0.2293, 0.5381, 0.6723], ["O", 0.9915, 0.7989, 0.7598], ["Si", 0.5679, 0.9556, 0.6987], ["O", 0.4687, 0.2095, 0.9042], ["O", 0.8068, 0.6515, 0.9655], ["O", 0.4851, 0.0044, 0.6263], ["O", 0.1483, 0.8166, 0.9668], ["O", 0.2868, 0.6023, 0.7886], ["O", 0.7771, 0.624, 0.7933], ["Si", 0.5694, 0.9112, 0.943], ["Si", 0.8428, 0.3946, 0.8761], ["Si", 0.5577, 0.0283, 0.8153], ["O", 0.423, 0.823, 0.6826], ["O", 0.3704, 0.1895, 0.9636], ["O", 0.2045, 0.2923, 0.7287], ["Si", 0.9992, 0.9968, 0.6628], ["O", 0.4975, 0.9859, 0.9638], ["Si", 0.0297, 0.1515, 0.8898], ["O", 0.3143, 0.651, 0.9686], ["O", 0.249, 0.7663, 0.8886], ["O", 0.0147, 0.8687, 0.6768], ["Si", 0.7822, 0.9531, 0.7386], ["Si", 0.0953, 0.4194, 0.6518], ["O", 0.408, 0.5374, 0.7429], ["Si", 0.653, 0.395, 0.7304], ["O", 0.2739, 0.1944, 0.8281], ["Si", 0.6323, 0.1201, 0.7527], ["O", 0.1837, 0.7758, 0.7896], ["O", 0.674, 0.0906, 0.6777], ["Si", 0.664, 0.5143, 0.9498], ["O", 0.371, 0.5984, 0.8818], ["Sc", 0.4748, 0.252, 0.8539], ["O", 0.6682, 0.3709, 0.9636], ["O", 0.7448, 0.0617, 0.7576], ["Si", 0.6619, 0.5545, 0.8789], ["Si", 0.8797, 0.1851, 0.8355], ["O", 0.9453, 0.0551, 0.7272], ["Si", 0.3719, 0.1425, 0.9307], ["Si", 0.8289, 0.1883, 0.9276], ["Si", 0.3776, 0.3941, 0.7238], ["O", 0.5224, 0.5897, 0.7958], ["Si", 0.349, 0.0152, 0.6393], ["O", 0.7506, 0.5654, 0.7386], ["O", 0.822, 0.3075, 0.9067], ["O", 0.0225, 0.0125, 0.628], ["O", 0.0254, 0.506, 0.9665], ["O", 0.4459, 0.8552, 0.8143], ["O", 0.2016, 0.867, 0.6292], ["O", 0.0486, 0.8003, 0.8631], ["O", 0.4213, 0.395, 0.691], ["O", 0.6475, 0.8473, 0.9642], ["O", 0.5097, 0.5118, 0.6264], ["Sc", 0.5105, 0.3036, 0.6663], ["O", 0.0241, 0.2254, 0.8158], ["O", 0.8491, 0.0008, 0.667], ["O", 0.3586, 0.6894, 0.6291], ["O", 0.8151, 0.1589, 0.627], ["O", 0.5443, 0.096, 0.7836], ["O", 0.2161, 0.819, 0.7334], ["O", 0.4807, 0.3386, 0.7434], ["O", 0.537, 0.668, 0.6683], ["O", 0.9842, 0.7764, 0.9202], ["O", 0.3434, 0.1582, 0.6266], ["O", 0.7853, 0.7286, 0.885], ["Si", 0.2795, 0.7278, 0.8071], ["O", 0.2791, 0.35, 0.7861], ["Si", 0.0845, 0.8877, 0.9444], ["Si", 0.388, 0.6774, 0.6635], ["O", 0.2661, 0.4304, 0.8388], ["O", 0.021, 0.9754, 0.9632], ["O", 0.6839, 0.035, 0.9218], ["O", 0.6517, 0.5217, 0.916], ["O", 0.5267, 0.0302, 0.7256], ["Si", 0.1995, 0.2891, 0.818], ["Sc", 0.1967, 0.9059, 0.6981], ["Sc", 0.3905, 0.2132, 0.7851], ["O", 0.6603, 0.8893, 0.7133], ["O", 0.1944, 0.2894, 0.8866], ["O", 0.5205, 0.5076, 0.9654], ["O", 0.6584, 0.6042, 0.8444], ["O", 0.4533, 0.7902, 0.9223], ["O", 0.6513, 0.3621, 0.6969], ["Si", 0.1647, 0.8619, 0.7625], ["O", 0.9625, 0.296, 0.6711], ["O", 0.1897, 0.5409, 0.9208], ["O", 0.7062, 0.4227, 0.8709], ["O", 0.1139, 0.1473, 0.6794], ["Si", 0.1721, 0.5121, 0.9544], ["Si", 0.6297, 0.5452, 0.8121], ["Si", 0.3761, 0.5282, 0.7774], ["O", 0.9911, 0.5459, 0.8787], ["O", 0.7266, 0.0692, 0.8207], ["O", 0.7604, 0.8132, 0.7566], ["O", 0.2494, 0.0271, 0.7753]]}, "structure_after_r2scan": {"lattice_angstrom": [[9.228, 5.328, 0.0], [-9.228, 5.328, 0.0], [0.0, 0.0, 46.204]], "sites_fractional": [["Si", 0.0027, 0.4981, 0.5955], ["Si", 0.1686, 0.8348, 0.5933], ["Si", 0.0025, 0.0012, 0.5932], ["Si", 0.1641, 0.3339, 0.5934], ["Si", 0.3384, 0.6704, 0.5938], ["Si", 0.3342, 0.1674, 0.5911], ["Si", 0.4978, 0.4976, 0.5905], ["Si", 0.6659, 0.8332, 0.5903], ["Si", 0.5, 0.0011, 0.591], ["Si", 0.662, 0.3317, 0.5965], ["Si", 0.8245, 0.6659, 0.5956], ["Si", 0.8285, 0.1637, 0.5926], ["C", 0.1677, 0.6666, 0.5811], ["C", 0.3316, 0.9995, 0.5778], ["C", 0.1673, 0.1689, 0.5797], ["C", 0.3311, 0.5004, 0.5796], ["C", 0.5001, 0.8349, 0.5785], ["C", 0.5, 0.3328, 0.5789], ["C", 0.6651, 0.6655, 0.5777], ["C", 0.835, 0.0003, 0.5794], ["C", 0.6657, 0.1689, 0.5795], ["C", 0.8335, 0.5007, 0.5833], ["C", 0.9974, 0.8302, 0.5813], ["C", 0.9971, 0.3318, 0.5798], ["Si", 0.1667, 0.6665, 0.5394], ["Si", 0.3328, 0.9997, 0.5379], ["Si", 0.1668, 0.1674, 0.5387], ["Si", 0.3325, 0.5001, 0.5387], ["Si", 0.4995, 0.8333, 0.5381], ["Si", 0.5004, 0.333, 0.5385], ["Si", 0.6669, 0.6663, 0.5379], ["Si", 0.834, 0.0002, 0.5385], ["Si", 0.6665, 0.1678, 0.5388], ["Si", 0.8333, 0.5, 0.5403], ["Si", 0.999, 0.8319, 0.5394], ["Si", 0.9992, 0.3332, 0.539], ["C", 0.1667, 0.5, 0.5251], ["C", 0.3333, 0.8333, 0.5251], ["C", 0.1667, 1.0, 0.5251], ["C", 0.3333, 0.3333, 0.5251], ["C", 0.5, 0.6667, 0.5251], ["C", 0.5, 0.1667, 0.5251], ["C", 0.6667, 0.5, 0.5251], ["C", 0.8333, 0.8333, 0.5251], ["C", 0.6667, 1.0, 0.5251], ["C", 0.8333, 0.3333, 0.5251], ["C", 0.0, 0.6667, 0.5251], ["C", 0.0, 0.1667, 0.5251], ["Si", 0.1667, 0.5, 0.4841], ["Si", 0.3333, 0.8333, 0.4841], ["Si", 0.1667, 1.0, 0.4841], ["Si", 0.3333, 0.3333, 0.4841], ["Si", 0.5, 0.6667, 0.4841], ["Si", 0.5, 0.1667, 0.4841], ["Si", 0.6667, 0.5, 0.4841], ["Si", 0.8333, 0.8333, 0.4841], ["Si", 0.6667, 1.0, 0.4841], ["Si", 0.8333, 0.3333, 0.4841], ["Si", 0.0, 0.6667, 0.4841], ["Si", 0.0, 0.1667, 0.4841], ["C", 0.1667, 0.6667, 0.4705], ["C", 0.3333, 0.0, 0.4705], ["C", 0.1667, 0.1667, 0.4705], ["C", 0.3333, 0.5, 0.4705], ["C", 0.5, 0.8333, 0.4705], ["C", 0.5, 0.3333, 0.4705], ["C", 0.6667, 0.6667, 0.4705], ["C", 0.8333, 0.0, 0.4705], ["C", 0.6667, 0.1667, 0.4705], ["C", 0.8333, 0.5, 0.4705], ["C", 0.0, 0.8333, 0.4705], ["C", 0.0, 0.3333, 0.4705], ["Si", 0.1667, 0.6667, 0.4296], ["Si", 0.3333, 0.0, 0.4296], ["Si", 0.1667, 0.1667, 0.4296], ["Si", 0.3333, 0.5, 0.4296], ["Si", 0.5, 0.8333, 0.4296], ["Si", 0.5, 0.3333, 0.4296], ["Si", 0.6667, 0.6667, 0.4296], ["Si", 0.8333, 0.0, 0.4296], ["Si", 0.6667, 0.1667, 0.4296], ["Si", 0.8333, 0.5, 0.4296], ["Si", 0.0, 0.8333, 0.4296], ["Si", 0.0, 0.3333, 0.4296], ["C", 1.0, 0.5, 0.4161], ["C", 0.1667, 0.8333, 0.4161], ["C", 0.0, 0.0, 0.4161], ["C", 0.1667, 0.3333, 0.4161], ["C", 0.3333, 0.6667, 0.4161], ["C", 0.3333, 0.1667, 0.4161], ["C", 0.5, 0.5, 0.4161], ["C", 0.6667, 0.8333, 0.4161], ["C", 0.5, 1.0, 0.4161], ["C", 0.6667, 0.3333, 0.4161], ["C", 0.8333, 0.6667, 0.4161], ["C", 0.8333, 0.1667, 0.4161], ["Si", 1.0, 0.5, 0.3751], ["Si", 0.1667, 0.8333, 0.3751], ["Si", 0.0, 0.0, 0.3751], ["Si", 0.1667, 0.3333, 0.3751], ["Si", 0.3333, 0.6667, 0.3751], ["Si", 0.3333, 0.1667, 0.3751], ["Si", 0.5, 0.5, 0.3751], ["Si", 0.6667, 0.8333, 0.3751], ["Si", 0.5, 1.0, 0.3751], ["Si", 0.6667, 0.3333, 0.3751], ["Si", 0.8333, 0.6667, 0.3751], ["Si", 0.8333, 0.1667, 0.3751], ["C", 0.1667, 0.6667, 0.3615], ["C", 0.3333, 0.0, 0.3615], ["C", 0.1667, 0.1667, 0.3615], ["C", 0.3333, 0.5, 0.3615], ["C", 0.5, 0.8333, 0.3615], ["C", 0.5, 0.3333, 0.3615], ["C", 0.6667, 0.6667, 0.3615], ["C", 0.8333, 0.0, 0.3615], ["C", 0.6667, 0.1667, 0.3615], ["C", 0.8333, 0.5, 0.3615], ["C", 0.0, 0.8333, 0.3615], ["C", 0.0, 0.3333, 0.3615], ["H", 0.1667, 0.6667, 0.3383], ["H", 0.3333, 0.0, 0.3383], ["H", 0.1667, 0.1667, 0.3383], ["H", 0.3333, 0.5, 0.3383], ["H", 0.5, 0.8333, 0.3383], ["H", 0.5, 0.3333, 0.3383], ["H", 0.6667, 0.6667, 0.3383], ["H", 0.8333, 0.0, 0.3383], ["H", 0.6667, 0.1667, 0.3383], ["H", 0.8333, 0.5, 0.3383], ["H", 0.0, 0.8333, 0.3383], ["H", 0.0, 0.3333, 0.3383], ["Si", 0.0013, 0.5003, 0.0015], ["Si", 0.1642, 0.8285, 0.0018], ["Si", 0.0023, 0.9935, 0.9981], ["Si", 0.167, 0.3347, 0.0004], ["Si", 0.3318, 0.6646, 0.0031], ["Si", 0.3412, 0.1695, 0.9994], ["Si", 0.5012, 0.5009, 0.0007], ["Si", 0.6639, 0.8335, 0.9996], ["Si", 0.498, 0.9954, 0.9993], ["Si", 0.6676, 0.3373, 0.9991], ["Si", 0.8294, 0.664, 0.0006], ["Si", 0.8348, 0.1717, 0.9981], ["C", 0.1662, 0.6661, 0.0156], ["C", 0.3337, 0.9993, 0.0128], ["C", 0.1687, 0.1655, 0.011], ["C", 0.3346, 0.498, 0.0146], ["C", 0.4995, 0.8329, 0.0143], ["C", 0.5015, 0.3342, 0.0141], ["C", 0.6661, 0.6693, 0.014], ["C", 0.8362, 0.0018, 0.0108], ["C", 0.6651, 0.1666, 0.0117], ["C", 0.8342, 0.4997, 0.0137], ["C", 0.9974, 0.8298, 0.0141], ["C", 0.9993, 0.3318, 0.0141], ["Si", 0.1661, 0.6665, 0.0555], ["Si", 0.3339, 0.0002, 0.0542], ["Si", 0.167, 0.1664, 0.0537], ["Si", 0.3339, 0.4993, 0.055], ["Si", 0.5, 0.8333, 0.0548], ["Si", 0.5002, 0.3333, 0.0546], ["Si", 0.6664, 0.6675, 0.0546], ["Si", 0.8343, 0.0005, 0.0534], ["Si", 0.6663, 0.1669, 0.0537], ["Si", 0.8335, 0.4998, 0.0545], ["Si", 0.9987, 0.8323, 0.0546], ["Si", 0.9994, 0.3326, 0.0546], ["C", 0.1667, 0.5, 0.068], ["C", 0.3333, 0.8333, 0.068], ["C", 0.1667, 1.0, 0.068], ["C", 0.3333, 0.3333, 0.068], ["C", 0.5, 0.6667, 0.068], ["C", 0.5, 0.1667, 0.068], ["C", 0.6667, 0.5, 0.068], ["C", 0.8333, 0.8333, 0.068], ["C", 0.6667, 1.0, 0.068], ["C", 0.8333, 0.3333, 0.068], ["C", 0.0, 0.6667, 0.068], ["C", 0.0, 0.1667, 0.068], ["Si", 0.1667, 0.5, 0.109], ["Si", 0.3333, 0.8333, 0.109], ["Si", 0.1667, 1.0, 0.109], ["Si", 0.3333, 0.3333, 0.109], ["Si", 0.5, 0.6667, 0.109], ["Si", 0.5, 0.1667, 0.109], ["Si", 0.6667, 0.5, 0.109], ["Si", 0.8333, 0.8333, 0.109], ["Si", 0.6667, 1.0, 0.109], ["Si", 0.8333, 0.3333, 0.109], ["Si", 0.0, 0.6667, 0.109], ["Si", 0.0, 0.1667, 0.109], ["C", 0.1667, 0.6667, 0.1226], ["C", 0.3333, 0.0, 0.1226], ["C", 0.1667, 0.1667, 0.1226], ["C", 0.3333, 0.5, 0.1226], ["C", 0.5, 0.8333, 0.1226], ["C", 0.5, 0.3333, 0.1226], ["C", 0.6667, 0.6667, 0.1226], ["C", 0.8333, 0.0, 0.1226], ["C", 0.6667, 0.1667, 0.1226], ["C", 0.8333, 0.5, 0.1226], ["C", 0.0, 0.8333, 0.1226], ["C", 0.0, 0.3333, 0.1226], ["Si", 0.1667, 0.6667, 0.1635], ["Si", 0.3333, 0.0, 0.1635], ["Si", 0.1667, 0.1667, 0.1635], ["Si", 0.3333, 0.5, 0.1635], ["Si", 0.5, 0.8333, 0.1635], ["Si", 0.5, 0.3333, 0.1635], ["Si", 0.6667, 0.6667, 0.1635], ["Si", 0.8333, 0.0, 0.1635], ["Si", 0.6667, 0.1667, 0.1635], ["Si", 0.8333, 0.5, 0.1635], ["Si", 0.0, 0.8333, 0.1635], ["Si", 0.0, 0.3333, 0.1635], ["C", 1.0, 0.5, 0.177], ["C", 0.1667, 0.8333, 0.177], ["C", 0.0, 0.0, 0.177], ["C", 0.1667, 0.3333, 0.177], ["C", 0.3333, 0.6667, 0.177], ["C", 0.3333, 0.1667, 0.177], ["C", 0.5, 0.5, 0.177], ["C", 0.6667, 0.8333, 0.177], ["C", 0.5, 1.0, 0.177], ["C", 0.6667, 0.3333, 0.177], ["C", 0.8333, 0.6667, 0.177], ["C", 0.8333, 0.1667, 0.177], ["Si", 1.0, 0.5, 0.218], ["Si", 0.1667, 0.8333, 0.218], ["Si", 0.0, 0.0, 0.218], ["Si", 0.1667, 0.3333, 0.218], ["Si", 0.3333, 0.6667, 0.218], ["Si", 0.3333, 0.1667, 0.218], ["Si", 0.5, 0.5, 0.218], ["Si", 0.6667, 0.8333, 0.218], ["Si", 0.5, 1.0, 0.218], ["Si", 0.6667, 0.3333, 0.218], ["Si", 0.8333, 0.6667, 0.218], ["Si", 0.8333, 0.1667, 0.218], ["C", 0.1667, 0.6667, 0.2316], ["C", 0.3333, 0.0, 0.2316], ["C", 0.1667, 0.1667, 0.2316], ["C", 0.3333, 0.5, 0.2316], ["C", 0.5, 0.8333, 0.2316], ["C", 0.5, 0.3333, 0.2316], ["C", 0.6667, 0.6667, 0.2316], ["C", 0.8333, 0.0, 0.2316], ["C", 0.6667, 0.1667, 0.2316], ["C", 0.8333, 0.5, 0.2316], ["C", 0.0, 0.8333, 0.2316], ["C", 0.0, 0.3333, 0.2316], ["H", 0.1667, 0.6667, 0.2548], ["H", 0.3333, 0.0, 0.2548], ["H", 0.1667, 0.1667, 0.2548], ["H", 0.3333, 0.5, 0.2548], ["H", 0.5, 0.8333, 0.2548], ["H", 0.5, 0.3333, 0.2548], ["H", 0.6667, 0.6667, 0.2548], ["H", 0.8333, 0.0, 0.2548], ["H", 0.6667, 0.1667, 0.2548], ["H", 0.8333, 0.5, 0.2548], ["H", 0.0, 0.8333, 0.2548], ["H", 0.0, 0.3333, 0.2548], ["O", 0.7838, 0.6688, 0.631], ["O", 0.3675, 0.0454, 0.673], ["O", 0.4668, 0.3957, 0.8771], ["O", 0.7009, 0.2674, 0.7506], ["O", 0.8339, 0.1945, 0.963], ["O", 0.9672, 0.1512, 0.9217], ["Si", 0.1061, 0.1079, 0.715], ["O", 0.2192, 0.0016, 0.9251], ["O", 0.0196, 0.9763, 0.8887], ["O", 0.169, 0.3614, 0.9652], ["Si", 0.3227, 0.4091, 0.8729], ["O", 0.5039, 0.0712, 0.8405], ["Si", 0.821, 0.6764, 0.7635], ["O", 0.1795, 0.6407, 0.8346], ["O", 0.9083, 0.1118, 0.8674], ["Si", 0.8237, 0.1282, 0.6614], ["Si", 0.63, 0.6644, 0.6398], ["O", 0.6542, 0.8141, 0.6253], ["Si", 0.3221, 0.6611, 0.9029], ["Si", 0.1217, 0.6764, 0.8636], ["Si", 0.9613, 0.8049, 0.8877], ["O", 0.1778, 0.0119, 0.7216], ["O", 0.5558, 0.3412, 0.8152], ["O", 0.6415, 0.325, 0.6311], ["O", 0.8573, 0.2981, 0.8463], ["O", 0.0263, 0.4912, 0.6308], ["O", 0.1577, 0.3399, 0.6289], ["O", 0.227, 0.5289, 0.6721], ["O", 0.9924, 0.772, 0.7619], ["Si", 0.5683, 0.9396, 0.6994], ["O", 0.4786, 0.1816, 0.9052], ["O", 0.8051, 0.6468, 0.9653], ["O", 0.4831, 0.9997, 0.6263], ["O", 0.1525, 0.8177, 0.9667], ["O", 0.2849, 0.5723, 0.7891], ["O", 0.7775, 0.6042, 0.7957], ["Si", 0.5657, 0.8997, 0.9429], ["Si", 0.8473, 0.3763, 0.8758], ["Si", 0.5573, 0.9987, 0.8167], ["O", 0.4231, 0.812, 0.6826], ["O", 0.3739, 0.1805, 0.9637], ["O", 0.2071, 0.2638, 0.7298], ["Si", 0.9966, 0.9861, 0.6622], ["O", 0.493, 0.9754, 0.9634], ["Si", 0.0255, 0.1282, 0.8911], ["O", 0.3112, 0.6467, 0.9682], ["O", 0.2596, 0.7476, 0.8855], ["O", 0.0078, 0.8532, 0.6748], ["Si", 0.7801, 0.9284, 0.7391], ["Si", 0.0924, 0.4114, 0.6516], ["O", 0.4057, 0.5096, 0.7437], ["Si", 0.6544, 0.3695, 0.7323], ["O", 0.2746, 0.1655, 0.8287], ["Si", 0.6305, 0.0937, 0.7544], ["O", 0.2066, 0.7645, 0.7868], ["O", 0.6721, 0.0771, 0.6785], ["Si", 0.6625, 0.5069, 0.9502], ["O", 0.3748, 0.5712, 0.8836], ["Sc", 0.4779, 0.2244, 0.8552], ["O", 0.6689, 0.3659, 0.9639], ["O", 0.7415, 0.0335, 0.759], ["Si", 0.6601, 0.5295, 0.8795], ["Si", 0.8789, 0.1626, 0.8366], ["O", 0.9421, 0.0339, 0.7277], ["Si", 0.3766, 0.1285, 0.9314], ["Si", 0.8293, 0.1712, 0.928], ["Si", 0.3792, 0.368, 0.7247], ["O", 0.5203, 0.5581, 0.7956], ["Si", 0.3462, 0.0081, 0.6392], ["O", 0.751, 0.5391, 0.7411], ["O", 0.8332, 0.2931, 0.9064], ["O", 0.0224, 0.0096, 0.6277], ["O", 0.0236, 0.503, 0.9662], ["O", 0.4502, 0.8245, 0.8154], ["O", 0.1994, 0.8609, 0.6289], ["O", 0.0581, 0.7855, 0.8627], ["O", 0.426, 0.3764, 0.6919], ["O", 0.6453, 0.8393, 0.9643], ["O", 0.5087, 0.5081, 0.6259], ["Sc", 0.518, 0.288, 0.6674], ["O", 0.0237, 0.1972, 0.8176], ["O", 0.8477, 0.9916, 0.6668], ["O", 0.3575, 0.6827, 0.6291], ["O", 0.8108, 0.1507, 0.6273], ["O", 0.5412, 0.0659, 0.7852], ["O", 0.2054, 0.7892, 0.7308], ["O", 0.4812, 0.3124, 0.7444], ["O", 0.5351, 0.657, 0.6683], ["O", 0.9907, 0.7657, 0.9204], ["O", 0.3429, 0.1523, 0.6268], ["O", 0.793, 0.7008, 0.8836], ["Si", 0.2838, 0.7036, 0.8064], ["O", 0.2762, 0.3202, 0.7872], ["Si", 0.0835, 0.8833, 0.9444], ["Si", 0.3864, 0.6667, 0.6633], ["O", 0.2668, 0.4019, 0.8402], ["O", 0.0152, 0.9664, 0.963], ["O", 0.6801, 0.0228, 0.9217], ["O", 0.6471, 0.5064, 0.9164], ["O", 0.5257, 0.009, 0.7269], ["Si", 0.1992, 0.2602, 0.8193], ["Sc", 0.1863, 0.8785, 0.6957], ["Sc", 0.3913, 0.1851, 0.7865], ["O", 0.6598, 0.8706, 0.7134], ["O", 0.19, 0.2659, 0.8884], ["O", 0.5195, 0.5023, 0.9654], ["O", 0.6416, 0.576, 0.8457], ["O", 0.4543, 0.7761, 0.9219], ["O", 0.6558, 0.3398, 0.6987], ["Si", 0.1668, 0.8397, 0.7606], ["O", 0.9608, 0.2869, 0.671], ["O", 0.1871, 0.5314, 0.9204], ["O", 0.7081, 0.4015, 0.8715], ["O", 0.1117, 0.1316, 0.68], ["Si", 0.1694, 0.5075, 0.9542], ["Si", 0.6268, 0.5183, 0.8134], ["Si", 0.3727, 0.497, 0.778], ["O", 0.9942, 0.529, 0.8778], ["O", 0.7273, 0.0436, 0.8219], ["O", 0.7616, 0.7883, 0.7565], ["O", 0.2519, 0.0071, 0.7726]]}, "definitions": "The barrier for holes is the channel's valence edge less the insulator's, and that for electrons is the insulator's conduction edge less the channel's. By our own rule, the glass's valence edge passes over one filled level for every 20 anions, which in oxides usually puts it 0.2 to 0.7 eV under the highest, and with nitrogen can put it further. Its conduction edge passes over up to as many empty levels that are spread over fewer than ten atoms.", "run_times": ["r²SCAN and HSE06 on the channel's crystal (8 atoms): 8 s on 16 vCPUs (Intel Xeon).", "melt, quench and vibrations of the glass with PET-MAD, 6 runs (115 atoms): 929 to 3,135 s each on 4 vCPUs (AMD EPYC, Intel Xeon).", "r²SCAN relaxation of the glass in the DFT code, 6 runs (115 atoms): 183 to 496 s each on 16 vCPUs (AMD EPYC, Intel Xeon).", "levels of the glass in the DFT code, once with HSE06 and twice with dielectric-dependent PBE0, 6 runs (115 atoms): 244 to 432 s each on 16 vCPUs (AMD EPYC, Intel Xeon).", "melt and quench of the insulator on the channel with PET-MAD, 10 runs (289 atoms): 1,184 to 4,136 s each on 16 vCPUs (AMD EPYC, Intel Xeon).", "r²SCAN relaxation of the stack in the DFT code, 10 runs (385 atoms): 173 to 745 s each on 16 vCPUs (AMD EPYC, Intel Xeon)."]}